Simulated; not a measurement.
{"formula": "Hf3Zr4Fe2", "space_group": "P-1", "property": "electric field gradients and quadrupole couplings", "method": {"name": "r²SCAN", "program": "dft", "known_error": "In our tests on 74 crystals, none a known magnet or with a U, 83 quadrupole couplings lay typically 10% from the measured ones, but small ones can be far off, and in four salts with nearly degenerate d orbitals Fe's Mössbauer splittings were mostly 1.6 to 3 times too large."}, "notes": ["The gradients are for atoms at rest. Vzz is the tensor's principal value of largest size. A coupling is the size of eQVzz/h, for the isotope's tabulated quadrupole moment Q (Stone, IAEA, INDC(NDS)-0833, 2021). A site's number counts its element's sites in the structure's order.", "Spin–orbit coupling is left out, which can move the gradients at and beside Hf. In our tests it moved some heavy elements' by next to nothing, and Bi's in Bi₂Se₃ by over half.", "The gradients are those of the magnetic state, whose order, uneven filling of the orbitals or slight distortion can give a site a gradient or an asymmetry that the structure's symmetry forbids. Where it makes a site's atoms differ, the largest is given. An NQR line leaves out the hyperfine field of that order, which would split it.", "The remaining notes are on the crystal's structure and ground state.", "r²SCAN puts the magnetic metals Cr, Fe and Co too low in energy beside many of their compounds, so one that has been made can seem unstable, most of all where that element is among its competing phases.", "r²SCAN can give a metal moments that are too large, or that the real one lacks, and can choose the wrong order."], "caution": "Some of these results are doubtful; see the notes after them.", "structure": {"cell": {"a": 4.98, "b": 5.52, "c": 7.067, "alpha": 97.95, "beta": 96.61, "gamma": 108}, "sites": [["Hf", "1a", 0, 0, 0], ["Hf", "2i", 0.4063, 0.026, 0.6936], ["Zr", "2i", 0.2061, 0.4034, 0.3752], ["Zr", "2i", 0.285, 0.5775, 0.9226], ["Fe", "2i", 0.0692, 0.8489, 0.3432]], "relaxed_in": "r²SCAN", "starting_structure": "a calculated one from the Alexandria database"}, "values": {"sites": {"Hf1": {"Vzz_1e21_V_per_m2": -13.7, "asymmetry": 0.47, "Vzz_axis": "at 20° to its shortest bond (to Fe)", "isotope": "177Hf", "quadrupole_coupling_size_MHz": 1114, "highest_NQR_line_MHz": 233}, "Hf2": {"Vzz_1e21_V_per_m2": 10.9, "asymmetry": 0.59, "Vzz_axis": "at 72° to its shortest bond (to Fe)", "isotope": "177Hf", "quadrupole_coupling_size_MHz": 889, "highest_NQR_line_MHz": 183}, "Zr1": {"Vzz_1e21_V_per_m2": 10.3, "asymmetry": 0.46, "isotope": "91Zr", "quadrupole_coupling_size_MHz": 43.9, "highest_NQR_line_MHz": 12.7}, "Zr2": {"Vzz_1e21_V_per_m2": 10.9, "asymmetry": 0.33, "isotope": "91Zr", "quadrupole_coupling_size_MHz": 46.3, "highest_NQR_line_MHz": 13.6}, "Fe": {"Vzz_1e21_V_per_m2": 3.94, "asymmetry": 0.86}}}, "ground_state": {"method": "r²SCAN", "program": "dft", "energy_above_hull_meV_per_atom": 167, "magnetic_order": "antiferromagnetic"}, "notes_on_the_results": {"notes": ["At Zr1, Zr2 and Fe, a coarser mesh of k-points may change the gradient by up to a quarter, or by 0.04 × 10²¹ V/m² where it is small.", "Where the asymmetry is near 1, Vzz's sign and axis say little."]}, "run_times": {"this_property": ["r²SCAN single point with electric field gradients, 2 runs (18 atoms, spin-polarised): 2.7 min (240 k-points) and 30 min (560 k-points) on 16 vCPUs (AMD EPYC)."]}}